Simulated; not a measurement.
{"material": "amorphous Ge₃₈Te₆₂", "family": "selector and phase-change alloys", "design": {"base": "Te", "second": "Ge", "second_percent": 38, "third": null, "third_percent": 0, "fourth": null, "fourth_percent": 0}, "nominal_atomic_percent": {"Ge": 38.0, "Te": 62.0}, "method": "One cell of this glass, which learned potentials quenched from the melt and DFT then relaxed. One cell's values scatter about the glass's. The melts were cooled under a load, which was chosen to bring six trial glasses near their measured densities. So fast a quench leaves more disorder than a real glass has, and the composition may really crystallise or unmix. The cells were relaxed in r²SCAN+rVV10 at one k-point, without spin, first by VASP and then more tightly by our DFT code, which moved this cell's atoms by up to 0.84 Å. The density, the neighbours, the spectrum and HSE06's levels are our DFT code's, of the cells as it left them. The moduli, the formation energy and any dielectric constant are VASP's, of the cells as VASP had left them. A cell counts as relaxed if no force is over 0.15 eV/Å. A learned potential proposes how the ions follow a strain or a field, and directions in which it slides are pinned. That can leave one cell's modulus a fifth too high. The moduli are Voigt's averages, an upper bound. Neighbours are counted within 0.4 Å of the sum of their covalent radii but not across four-membered rings, and their means are over the atoms. The mean bond length averages each kind of bond's median. The formation energy is from the elements' crystals and molecules, whose runs had their own cutoff and k-meshes, with no correction. The electrons' responses are plain r²SCAN's. The spectrum is our DFT code's, of independent electrons on a 2×2×2 mesh, with the empty bands raised by HSE06's shift. Tauc's line is fitted where α is 100,000 to 400,000 per cm. The index is at 1550 nm, from that spectrum alone. The index leaves out the defects' absorption, below the Tauc gap or under 0.25 eV in r²SCAN. A nearly gapless cell's index can be a fifth from the others'. In plain r²SCAN this cell's gap is 0.56 eV at Γ, but 0.35 eV on the spectrum's mesh, so a gap at Γ overstates its band gap.", "check_against_measurements": {"summary": "Against measurements on chalcogenide films and glasses, this method's mean error, and its root-mean-square error in a change, were: density 3% low and 4% (32 cases, and 1 with no value); Young's modulus 14% low and 20% (32 cases); index 7% high and 11% (18 cases); dielectric constant κ 4% high and 24% (8 cases, and 2 with no value); Tauc gap 22% low and 29% (27 cases). Over amorphous materials of all sorts, they were 1% high and 2% for 50 bond lengths, and 1% high and 13% for 53 coordination numbers. Between like materials the Tauc gap did no better than predicting no change. There were too few cases to judge dielectric constant κ. No formation energy or thermal conductivity was compared. The check didn't have our DFT code's relaxation, spectra and levels, so the errors with those are untested.", "properties": {"density": {"bar": "met", "least_change_taken_as_resolved": "10%"}, "Young's modulus": {"bar": "missed, with an error in a change of 20%, against a bar of 13% and 44% for predicting no change", "least_change_taken_as_resolved": "22%"}, "refractive index": {"bar": "missed, with an error in a change of 11%, against a bar of 3.5% and 22% for predicting no change", "least_change_taken_as_resolved": "13%"}, "mean bond length": {"bar": "missed, with an error in a change of 2.7% among films, against a bar of 2% and 22% for predicting no change", "least_change_taken_as_resolved": "4%"}, "mean coordination number": {"bar": "missed, with an error in a change of 13% (15% among films), against a bar of 10% and 69% for predicting no change", "least_change_taken_as_resolved": "17%"}}, "failed": {"Tauc gap, between like materials": "an error in a change of 29%, against a bar of 9% and 24% for predicting no change"}}, "atoms_in_the_cell": {"Ge": 38, "Te": 62}, "density_g_per_cm3": 5.457, "youngs_modulus_gpa": null, "mean_coordination": 2.82, "mean_bond_length_angstrom": 2.716, "formation_energy_ev_per_atom": 0.056, "refractive_index": 4.596, "tauc_gap_ev": 0.519, "bulk_modulus_gpa": null, "shear_modulus_gpa": null, "hse06_gap_between_levels_at_gamma_ev": 0.785, "failures": ["It gave no response to a field. As VASP had left it, its gap in r²SCAN is under 0.25 eV, which is too narrow for a finite field."], "structure_from_the_learned_potential": {"cubic_cell_side_angstrom": 14.793, "positions_angstrom": {"Ge": [[0.399, 6.852, 7.204], [5.181, 2.511, 7.824], [10.535, 4.571, 9.878], [8.887, 8.093, 10.206], [10.779, 11.671, 8.084], [3.333, 13.468, 11.407], [10.758, 3.756, 6.161], [12.496, 6.932, 12.898], [14.322, 13.973, 13.671], [14.26, 10.238, 6.589], [6.005, 5.262, 3.235], [13.207, 14.307, 7.221], [5.149, 4.298, 0.361], [13.011, 4.345, 3.197], [12.072, 7.818, 8.676], [5.498, 1.128, 1.808], [9.679, 2.355, 2.74], [12.097, 14.09, 10.944], [0.256, 8.038, 1.26], [2.816, 5.012, 5.295], [4.387, 11.461, 8.064], [5.279, 13.893, 5.286], [2.128, 2.118, 13.803], [2.337, 6.502, 13.692], [7.576, 6.396, 11.498], [9.676, 5.963, 3.446], [7.782, 9.322, 3.171], [1.701, 12.785, 5.354], [13.466, 4.464, 14.126], [4.208, 4.571, 10.737], [5.699, 10.488, 12.667], [10.088, 2.404, 8.498], [4.32, 9.263, 10.925], [14.502, 11.489, 1.764], [8.796, 12.979, 1.529], [12.645, 0.483, 0.151], [11.642, 11.292, 0.244], [3.381, 12.844, 13.902]], "Te": [[8.806, 0.308, 6.714], [6.48, 11.612, 5.714], [4.253, 14.679, 7.583], [10.694, 1.107, 13.414], [1.34, 5.706, 1.734], [5.549, 14.226, 14.573], [2.95, 6.515, 7.409], [2.615, 10.529, 6.25], [0.609, 3.703, 4.964], [7.792, 7.077, 1.786], [3.355, 13.703, 3.562], [10.862, 13.464, 5.96], [8.606, 1.356, 10.593], [9.61, 5.008, 12.324], [1.232, 14.704, 7.078], [11.234, 9.006, 11.005], [13.257, 12.324, 9.034], [11.774, 6.084, 5.167], [14.157, 12.445, 4.276], [12.563, 1.451, 8.935], [3.896, 10.333, 14.564], [0.105, 8.094, 4.93], [14.731, 8.66, 8.986], [6.01, 12.772, 11.522], [12.705, 8.238, 2.389], [4.616, 3.18, 5.223], [1.761, 9.869, 2.307], [9.438, 6.403, 8.247], [9.322, 12.113, 13.755], [5.523, 8.918, 8.574], [12.089, 2.108, 4.525], [7.912, 10.29, 9.216], [2.878, 3.007, 9.127], [11.477, 9.625, 6.527], [6.474, 5.038, 9.526], [14.143, 2.428, 1.064], [5.619, 10.77, 3.15], [13.188, 11.845, 12.771], [11.508, 13.811, 1.973], [3.378, 2.668, 1.801], [14.078, 4.461, 7.471], [5.974, 6.784, 5.518], [12.389, 2.971, 12.164], [13.037, 5.431, 10.101], [2.473, 11.109, 10.353], [3.517, 6.725, 3.346], [2.895, 6.969, 10.939], [9.541, 13.617, 10.069], [4.634, 2.901, 12.748], [10.727, 4.516, 1.435], [0.659, 0.447, 11.765], [8.261, 8.333, 5.537], [0.198, 8.263, 13.433], [8.451, 3.915, 4.655], [1.346, 13.583, 0.76], [11.206, 8.397, 0.003], [7.927, 9.545, 13.628], [6.968, 0.614, 4.038], [0.993, 4.363, 12.677], [6.061, 7.029, 13.438], [9.865, 10.819, 2.862], [7.349, 2.66, 0.712]]}}, "structure_relaxed_by_dft": {"cubic_cell_side_angstrom": 14.808, "positions_angstrom": {"Ge": [[0.515, 6.812, 7.211], [5.39, 2.501, 7.765], [10.695, 4.529, 10.141], [8.888, 8.176, 10.03], [10.494, 11.646, 7.962], [2.769, 12.989, 11.846], [11.63, 4.244, 6.534], [12.18, 7.03, 12.542], [14.26, 13.934, 13.505], [14.522, 10.152, 6.634], [6.227, 4.687, 3.885], [13.104, 14.214, 7.306], [5.66, 4.644, 1.281], [12.997, 4.219, 2.924], [12.085, 7.667, 8.491], [5.385, 1.1, 1.726], [9.793, 1.89, 3.662], [11.765, 14.008, 10.807], [0.178, 8.058, 0.996], [2.833, 5.138, 5.147], [3.88, 11.51, 8.557], [5.234, 13.776, 5.313], [3.065, 2.08, 13.801], [2.398, 6.295, 13.724], [7.66, 6.613, 11.494], [9.743, 5.534, 3.368], [8.218, 9.375, 3.272], [1.521, 12.824, 5.337], [13.739, 4.334, 14.139], [4.384, 4.578, 10.765], [5.502, 10.764, 12.672], [9.871, 2.524, 8.541], [4.322, 9.026, 11.173], [14.363, 11.513, 1.661], [8.873, 13.154, 1.525], [12.521, 0.47, 0.07], [11.712, 11.5, 14.762], [3.153, 12.779, 14.279]], "Te": [[9.138, 0.592, 6.355], [6.456, 11.505, 5.724], [4.489, 14.72, 7.622], [10.611, 1.238, 13.328], [1.109, 5.747, 1.688], [5.299, 14.312, 14.467], [3.09, 6.525, 7.309], [2.468, 10.569, 6.354], [0.62, 3.833, 4.872], [8.256, 7.1, 1.895], [3.266, 13.645, 3.611], [10.926, 13.4, 5.836], [8.425, 1.427, 10.537], [9.69, 5.335, 12.546], [0.94, 14.695, 7.073], [11.261, 9.048, 10.76], [12.974, 12.166, 9.007], [11.806, 6.329, 4.738], [14.038, 12.404, 4.202], [12.331, 1.302, 8.983], [3.716, 10.288, 14.671], [14.797, 7.977, 4.982], [14.767, 8.603, 8.987], [5.371, 13.01, 11.214], [12.582, 8.389, 1.945], [4.47, 3.092, 5.195], [1.613, 9.88, 2.23], [9.544, 6.29, 8.299], [9.368, 12.528, 13.661], [5.262, 9.059, 8.649], [12.317, 2.262, 4.782], [7.687, 10.365, 9.252], [3.143, 2.898, 9.2], [11.175, 9.588, 6.361], [6.594, 5.213, 9.531], [14.14, 2.289, 1.098], [5.935, 10.679, 3.115], [13.611, 11.557, 12.782], [11.346, 14.26, 2.185], [3.44, 2.903, 1.663], [14.286, 4.364, 7.519], [5.85, 6.943, 5.206], [12.597, 2.762, 12.14], [13.205, 5.517, 10.186], [2.11, 10.75, 10.603], [3.576, 6.71, 3.162], [2.81, 6.798, 10.925], [9.219, 13.666, 9.844], [5.255, 3.479, 12.935], [10.594, 3.904, 1.529], [0.937, 0.075, 11.528], [8.477, 8.479, 5.728], [0.32, 8.023, 13.219], [8.484, 4.014, 5.131], [1.136, 13.721, 0.822], [11.086, 8.856, 14.478], [7.849, 9.981, 13.596], [6.756, 0.528, 3.899], [1.282, 4.011, 12.787], [6.096, 7.401, 13.351], [10.106, 11.1, 2.853], [7.393, 2.497, 0.824]]}}, "structure_as_vasp_had_left_it": {"cubic_cell_side_angstrom": 14.815, "positions_angstrom": {"Ge": [[0.436, 6.871, 7.205], [5.33, 2.562, 7.676], [10.704, 4.557, 10.085], [8.914, 8.183, 10.085], [10.768, 11.678, 8.218], [2.893, 13.342, 11.504], [11.598, 4.257, 6.552], [12.212, 6.992, 12.583], [14.134, 13.875, 13.741], [14.367, 10.216, 6.583], [6.323, 4.837, 3.637], [13.252, 14.307, 7.228], [5.412, 4.526, 0.577], [12.994, 4.213, 2.96], [12.106, 7.763, 8.515], [5.374, 1.107, 1.612], [9.778, 1.856, 3.793], [12.077, 14.044, 10.862], [0.183, 8.101, 1.042], [2.846, 5.176, 5.159], [4.008, 11.519, 8.361], [5.253, 13.82, 5.22], [2.908, 1.969, 13.687], [2.378, 6.376, 13.753], [7.681, 6.576, 11.509], [9.747, 5.495, 3.405], [8.094, 9.287, 3.267], [1.614, 12.801, 5.329], [13.733, 4.296, 14.177], [4.38, 4.67, 10.725], [5.586, 10.627, 12.679], [9.927, 2.492, 8.542], [4.281, 9.151, 11.041], [14.394, 11.525, 1.707], [8.754, 13.06, 1.755], [12.478, 0.414, 0.271], [11.528, 11.399, 0.115], [3.172, 12.802, 13.97]], "Te": [[9.153, 0.534, 6.404], [6.488, 11.56, 5.66], [4.469, 14.75, 7.547], [10.675, 1.077, 13.343], [1.13, 5.772, 1.724], [5.361, 14.296, 14.377], [3.013, 6.541, 7.354], [2.514, 10.528, 6.293], [0.629, 3.875, 4.905], [8.162, 6.999, 1.928], [3.281, 13.666, 3.537], [10.955, 13.324, 5.973], [8.616, 1.357, 10.632], [9.714, 5.269, 12.521], [1.168, 14.758, 7.032], [11.287, 9.052, 10.837], [13.311, 12.338, 9.05], [11.816, 6.344, 4.757], [14.09, 12.49, 4.231], [12.41, 1.379, 8.909], [3.766, 10.322, 14.599], [0.008, 8.035, 4.945], [14.754, 8.67, 8.987], [5.612, 12.871, 11.299], [12.623, 8.471, 2.035], [4.516, 3.185, 5.078], [1.646, 9.908, 2.244], [9.553, 6.325, 8.299], [9.203, 12.46, 13.882], [5.337, 9.049, 8.569], [12.329, 2.263, 4.828], [7.721, 10.376, 9.3], [3.137, 2.918, 9.225], [11.379, 9.657, 6.541], [6.645, 5.185, 9.519], [14.153, 2.264, 1.144], [5.86, 10.676, 3.074], [13.206, 11.688, 12.74], [11.291, 14.164, 2.338], [3.313, 2.789, 1.528], [14.279, 4.393, 7.549], [5.879, 6.886, 5.37], [12.556, 2.754, 12.168], [13.253, 5.465, 10.255], [2.245, 10.9, 10.506], [3.524, 6.73, 3.129], [2.815, 6.89, 10.942], [9.397, 13.569, 10.013], [5.203, 3.297, 12.831], [10.625, 3.892, 1.552], [0.18, 0.384, 11.723], [8.243, 8.362, 5.708], [0.284, 8.094, 13.257], [8.475, 4.014, 5.173], [1.233, 13.65, 0.754], [11.02, 8.714, 14.581], [7.871, 9.824, 13.733], [6.719, 0.634, 3.836], [1.279, 4.066, 12.802], [6.138, 7.237, 13.424], [10.045, 10.963, 2.965], [7.375, 2.583, 0.76]]}}, "notes_on_the_results": {"why_null": "Values of youngs_modulus_gpa, bulk_modulus_gpa and shear_modulus_gpa that aren't known to be sound are left out."}, "run_times": ["melt and quench on a learned NEP in LAMMPS, and an anneal on PET-MAD-S 1.6, 6 runs (100 atoms): 1,000 to 1,334 s each on 4 vCPUs (AMD EPYC).", "r²SCAN+rVV10 relaxation in our DFT code, 4 runs (100 atoms): 80 to 233 s each on 8 vCPUs (AMD EPYC).", "r²SCAN optical spectrum and HSE06 levels in our DFT code, 4 runs (100 atoms): 122 to 462 s each on 16 vCPUs (AMD EPYC, Intel Xeon)."]}